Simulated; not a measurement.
{"formula": "MgVPd6", "space_group": "P4/mmm", "property": "relaxed structure and formation energy", "method": {"name": "r²SCAN", "program": "dft", "known_error": "On magnetic metals in our tests, it missed measured formation enthalpies by 0.08 eV per atom and volumes by 2% on average. Its competing phases and elements may have used any of our builds. Put on one zero, their energies agreed within 0.13 meV per atom in nine of ten, but about one magnetic run in fifty ended in another state."}, "notes": ["A learned potential took the relaxation's first steps, and DFT finished it. No distortion of lower symmetry was looked for, except any that an order of spins or orbitals brings, so the crystal may be unstable against one.", "The hull is built from a list of measured and predicted phases of these elements, in the same method. Most of those were relaxed by a learned potential and then loosely by DFT, which in a few left the potential's cell as it was.", "In our tests the cohesive energies of 22 transition metals missed by 0.4 eV per atom on average, and a compound carries its elements' errors in proportion.", "The states at the Fermi level are averaged over about 0.1 eV.", "A label such as Pd1 counts that element's sites, in the structure's order.", "The formation energy is relative to hcp Mg, bcc V and fcc Pd (ferromagnetic in r²SCAN, unlike the real metal; the moments lower that metal by about 10 meV per Pd atom).", "Our list of phases has no other structure of this formula, so none was compared.", "r²SCAN can give a metal moments that are too large, or that the real one lacks, and can choose the wrong order."], "values": {"formation_energy_eV_per_atom": -0.401, "energy_above_hull_meV_per_atom": 0, "cohesive_energy_eV_per_atom": 4.27, "band_gap_eV": 0.0, "states_at_fermi_level_per_eV_per_atom": 0.65, "unenhanced_sommerfeld_coefficient_mJ_per_K2_per_mol_of_atoms": 1.53, "density_g_per_cm3": 10.01, "volume_Å3_per_atom": 14.81, "magnetic_order": "antiferromagnetic", "kind_of_order_is_decided_in_this_method": true, "net_moment_μB_per_formula_unit": 0.0, "dimensions_of_bonding": 3, "is_polar": false, "nearest_neighbours_Å": {"Pd–Pd": 2.71, "V–Pd": 2.71, "Mg–Pd": 2.76}, "neighbours": {"Mg": "12 Pd (4 at 2.76 and 8 at 2.81 Å) [cuboctahedron]", "V": "12 Pd (8 at 2.71 and 4 at 2.76 Å) [cuboctahedron]", "Pd1": "4 Mg at 2.76 Å and 8 Pd at 2.81 Å [cuboctahedron]", "Pd2": "8 Pd at 2.71 Å and 4 V at 2.76 Å [cuboctahedron]", "Pd3": "2 V at 2.71 Å, 8 Pd (2 at 2.71, 4 at 2.76 and 2 at 2.81 Å) and 2 Mg at 2.81 Å [cuboctahedron]"}, "shortest_distances_of_other_pairs_Å": {"Mg–Mg": 3.9, "V–V": 3.9, "Mg–V": 3.9}, "lowest_mixture_of_other_formulas": [{"formula": "Mg4VPd15", "space_group": "P4/mmm", "share_of_atoms": 0.625, "formation_energy_eV_per_atom": -0.434, "structure_is_from": "Alexandria"}, {"formula": "VPd3", "space_group": "I4/mmm", "share_of_atoms": 0.375, "formation_energy_eV_per_atom": -0.278, "structure_is_from": "the Materials Project"}], "energy_above_that_mixture_meV_per_atom": -25}, "structure": {"cell": {"a": 3.896, "c": 7.802}, "sites": [["Mg", "1a", 0, 0, 0], ["V", "1b", 0, 0, 0.5], ["Pd", "1c", 0.5, 0.5, 0], ["Pd", "1d", 0.5, 0.5, 0.5], ["Pd", "4i", 0, 0.5, 0.259]], "relaxed_in": "r²SCAN", "before_relaxation": {"source": "a calculated one from the Alexandria database", "space_group": "P4/mmm", "cell": {"a": 3.926, "c": 7.84}, "sites": [["Mg", "1a", 0, 0, 0], ["V", "1b", 0, 0, 0.5], ["Pd", "1c", 0.5, 0.5, 0], ["Pd", "1d", 0.5, 0.5, 0.5], ["Pd", "4i", 0, 0.5, 0.2609]]}}, "notes_on_the_results": {"notes": ["The relaxed crystal is itself among the listed phases, one from Alexandria."]}, "run_times": {"relaxation_and_ground_state": ["The learned potential PET-OMat, first guess at the structure, which DFT may not use (8 atoms): 8 s on 4 vCPUs (AMD EPYC).", "r²SCAN single point, 12 runs: from 8 s (8 atoms, 64 k-points, spin-polarised) to 36 s (16 atoms, 196 k-points, spin-polarised, light settings) on 4 vCPUs (AMD EPYC), summing to 4.5 min.", "r²SCAN single point, 3 runs (16 atoms, spin-polarised): from 14 s (192 k-points, light settings) to 19 s (392 k-points) on 16 vCPUs (AMD EPYC), summing to 49 s.", "r²SCAN relaxation, 5 runs (spin-polarised): from 9 s (8 atoms, 294 k-points, 5 steps) to 18 s (16 atoms, 150 k-points, 5 steps) on 16 vCPUs (AMD EPYC), summing to 61 s.", "r²SCAN single point with band energies (16 atoms, 392 k-points, bands at 100 k-points, spin-polarised): 42 s on 16 vCPUs (AMD EPYC).", "Together these used 59 vCPU-minutes."]}}